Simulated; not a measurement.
{"formula": "Dy2O2(SO4)", "space_group": "C2/c", "property": "surface energy and band edges", "of": {"face": "(0 0 1)", "termination": "Dy, with O at 0.12 Å beneath it as cut"}, "method": {"name": "r²SCAN on a slab, with HSE06 for the band edges that are marked so", "program": "our DFT code", "known_error": "In our tests on ten faces, ionisation energies were on average 0.4 eV off in HSE06 and 0.8 in r²SCAN, and up to 1.1 and 1.7 too low (MgO), and seven faces' affinities 0.3 and 0.4 eV off on average, and up to 0.9 and 1.2; the surface energy is untested."}, "notes": ["The band edges are the crystal's own, and leave out the face's states in the gap.", "The cut breaks 21.7 Dy–O (2.27 to 2.62 Å) bonds per nm², for the two new faces together.", "The band edges leave out the 4f levels of Dy, which may really lie in the gap and set the ionisation energy or the affinity.", "The slab is bare and stoichiometric. A learned potential (PET-OMat) chose its cut and starting positions, from which r²SCAN relaxed it, with its middle held. A reconstruction may have been missed.", "The remaining notes are on the crystal's structure and ground state.", "Dy is calculated as trivalent, with its 4f electrons held in the core, so their moment and levels are left out. Its PAW file is pslibrary's, regenerated with an added f projector that was set by agreement with VASP.", "The gap in r²SCAN is usually too narrow, but the 4f levels that are left out, above all Pr's and Tb's, can really lie inside a wide gap, and make the real one narrower still."], "caution": "Some of these results are doubtful; see the notes after them.", "structure": {"cell": {"a": 13.353, "b": 4.142, "c": 7.99, "beta": 107.94}, "sites": [["Dy", "8f", 0.1713, 0.0094, 0.0846], ["S", "4e", 0, 0.4449, 0.25], ["O", "8f", 0.0004, 0.2321, 0.4002], ["O", "8f", 0.0951, 0.3545, 0.7982], ["O", "8f", 0.2452, 0.481, 0.6229]], "relaxed_in": "r²SCAN", "starting_structure": "a calculated one from the Open Quantum Materials Database", "slab": {"atoms": 54, "thickness_A": 22.8, "surface_cell": {"a": 4.14, "b": 6.99, "gamma": 107.2}}}, "values": {"surface_energy_J_per_m2": 1.05, "ionisation_energy_eV": 5.75, "electron_affinity_eV": -0.28, "ionisation_energy_hse06_eV": 6.44, "electron_affinity_hse06_eV": -0.64, "gap_at_face_eV": 4.49, "filled_surface_states_above_valence_top_eV": 0.49, "empty_surface_states_below_conduction_bottom_eV": 1.04, "tensile_surface_stress_averaged_over_directions_N_per_m": 0.4, "outer_atoms_move_out_from_slab_middle_A": {"Dy": -0.3}}, "ground_state": {"method": "r²SCAN", "program": "our DFT code", "energy_above_hull_meV_per_atom": 0, "magnetic_order_without_4f_moments": "none"}, "notes_on_the_results": {"notes": ["The lowest of the face's empty states lies only 0.76 eV under the vacuum level, and so may reach well outside the face.", "The gap is wider than any in our tests, so the band edges may be off by more than in those."]}, "run_times": {"this_property": ["The learned potential PET-OMat, first guess at the structure, which DFT may not use (18 atoms): 8 s on 4 vCPUs (AMD EPYC).", "The learned potential PET-OMat, screening and relaxations of candidate slabs, 3 runs (at most 128 atoms): from 77 s (1 face) to 6.9 min (12 faces) on 16 vCPUs (Intel Xeon), summing to 9.7 min.", "Our DFT code, r²SCAN relaxation in a fixed cell (72 atoms, 6 k-points, cell with vacuum, 8 steps): 5 s on one H100 GPU.", "Our DFT code, r²SCAN relaxation in a fixed cell (36 atoms, 8 k-points, cell with vacuum, 6 steps): 69 s on 4 vCPUs (Intel Xeon Platinum 8375C).", "Our DFT code, r²SCAN single point, 4 runs: from 13 s (18 atoms, 75 k-points) to 62 s (72 atoms, 9 k-points, cell with vacuum) on 4 vCPUs, summing to 2.4 min.", "Our DFT code, r²SCAN relaxation in a fixed cell, 4 runs (cell with vacuum): from 12 s (54 atoms, 8 k-points, 7 steps) to 67 s (108 atoms, 6 k-points, 6 steps) on 16 vCPUs, summing to 2.2 min.", "Our DFT code, r²SCAN single point, 5 runs (cell with vacuum): from 7 s (36 atoms, 15 k-points) to 45 s (108 atoms, 9 k-points) on 16 vCPUs, summing to 91 s.", "Our DFT code, r²SCAN single point, 3 runs: from 19 s (18 atoms, 60 k-points) to 31 s (36 atoms, 6 k-points, cell with vacuum) on 4 vCPUs (Intel Xeon), summing to 69 s.", "Our DFT code, r²SCAN single point with band energies, 3 runs (cell with vacuum): from 29 s (54 atoms, 15 k-points, bands at 35 k-points) to 76 s (108 atoms, 9 k-points, bands at 17 k-points) on 16 vCPUs (Intel Xeon), summing to 2.6 min.", "Our DFT code, r²SCAN single point with band energies, 2 runs (18 atoms, bands at 1 k-point): 9 s (30 k-points) and 10 s (36 k-points) on 4 vCPUs (Intel Xeon).", "Our DFT code, HSE06 single point with band energies (18 atoms, 30 k-points, bands at 3 k-points): 43 s on 16 vCPUs (AMD EPYC).", "Our DFT code, HSE06 single point, 3 runs (cell with vacuum): from 3.3 min (36 atoms, 6 k-points) to 61 min (72 atoms, 4 k-points) on 16 vCPUs, summing to 69 min.", "Together these used 23 vCPU-hours and 5 s of an H100.", "These runs were for 3 cuts of its faces together."]}}